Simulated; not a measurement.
{"formula": "C10H7Br5O2", "space_group": "Cc", "property": "band gap", "method": {"name": "HSE06, without phonons or spin–orbit coupling, but for the values that name the coupling", "program": "dft", "known_error": "In our tests on crystals of molecules or rare-gas atoms, HSE06's gap was 2 to 4.6 eV narrower than our G₀W₀'s and 3.8 narrower than one measured band gap, though 0.3 above one edge of absorption."}, "notes": ["Coordinates of k are in the reciprocal axes of the conventional cell."], "structure": {"cell": {"a": 4.472, "b": 22.547, "c": 13.169, "beta": 90.64}, "sites": [["C", "4a", 0, 0.0632, 0], ["C", "4a", 0.0753, 0.1663, 0.8868], ["C", "4a", 0.1435, 0.1379, 0.4047], ["C", "4a", 0.1643, 0.1272, 0.2269], ["C", "4a", 0.1825, 0.1081, 0.0397], ["C", "4a", 0.212, 0.1598, 0.9821], ["C", "4a", 0.3389, 0.1014, 0.14], ["C", "4a", 0.3577, 0.1367, 0.4935], ["C", "4a", 0.3607, 0.4318, 0.4049], ["C", "4a", 0.4014, 0.3802, 0.348], ["H", "4a", 0.0416, 0.3323, 0.9823], ["H", "4a", 0.0553, 0.3761, 0.64], ["H", "4a", 0.0668, 0.1827, 0.3878], ["H", "4a", 0.2374, 0.15, 0.5617], ["H", "4a", 0.3845, 0.0549, 0.1566], ["H", "4a", 0.4468, 0.0922, 0.5062], ["H", "4a", 0.449, 0.3904, 0.9166], ["O", "4a", 0.2974, 0.1153, 0.3158], ["O", "4a", 0.4359, 0.3443, 0.7179], ["Br", "4a", 0.1278, 0.495, 0.3539], ["Br", "4a", 0.129, 0.2363, 0.8117], ["Br", "4a", 0.2192, 0.3728, 0.219], ["Br", "4a", 0.4386, 0.4943, 0.0796], ["Br", "4a", 0.438, 0.2228, 0.0384]], "relaxed_in": "r²SCAN+rVV10", "starting_structure": "a measured one from the Crystallography Open Database"}, "values": {"band_gap_eV": 4.18, "gap_type": "indirect", "valence_top_at": "zone-boundary point k = (0.5, 0.5, 0)", "conduction_bottom_at": "Γ", "least_direct_gap_eV": 4.3, "least_direct_gap_at": "zone-boundary point k = (0.5, 0.5, −0.5)", "band_gap_with_spin_orbit_eV": 4.17}, "ground_state": {"method": "r²SCAN+rVV10", "program": "dft", "energy_above_hull_meV_per_atom": 237, "band_gap_eV": 3.33, "magnetic_order": "none"}, "notes_on_the_results": {"notes": ["The gap with spin–orbit coupling is HSE06's, less the 0.01 eV that the coupling takes from the gap in r²SCAN on this structure."]}, "run_times": {"this_property": ["HSE06 single point with band energies (48 atoms, 10 k-points, bands at 5 k-points): 45 s on 32 vCPUs (Intel Xeon).", "r²SCAN single point, 2 runs (48 atoms): 20 s (20 k-points) and 56 s (81 k-points) on 16 vCPUs.", "r²SCAN single point with band energies, 2 runs (48 atoms, 20 k-points): 13 s (bands at 34 k-points) and 34 s (bands at 20 k-points) on 16 vCPUs.", "r²SCAN+SOC single point with band energies (48 atoms, 20 k-points, with a search for the band edges over many further k-points): 95 s on 16 vCPUs (AMD EPYC).", "Together these used 82 vCPU-minutes.", "Of these, the runs added for a study of the band edges with spin–orbit coupling (methods run: r²SCAN, r²SCAN+SOC) used 58 vCPU-minutes.", "A calculation may also rest on runs that weren't added for it."]}}